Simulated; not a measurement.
{"layers_of": "CH3", "formula": "CH3", "series": "Only the coverage changes.", "face": "RuAl(100)", "about": "Part of a network of reactions for the thermal atomic layer deposition of RuAl on itself. The slab was cut from the crystal at rev-vdW-DF2's lattice (a = 2.993 Å), and is 8.8 Å thick, with its lowest 57% of atoms held and Al outermost. In rev-vdW-DF2 it had the lowest surface energy of 8 endings of 5 low-index faces that aren't polar, each in its smallest cell, at chemical potentials midway between those of the film's equilibria with its two neighbouring solids. In rev-vdW-DF2's tests of this slab with Cl, CO and an adatom, a finer k-mesh than the energies' moved an energy of adsorption by up to 0.02 eV (0.9%), a wider cell (where the site was the same) by 0.02 eV (0.9%), and more held layers by 0.02 eV (1.2%), where the percentages are of those energies' mean size.", "method": "Plane-wave PAW DFT in our DFT code. rev-vdW-DF2 made the structures and vibrations, from starts that learned potentials proposed, and r²SCAN+rVV10, optB88-vdW and RPBE are single points on those structures. optB88-vdW is close kin to rev-vdW-DF2, so their agreement shows little. RPBE has no dispersion, so it binds large fragments too weakly, to the slab and to each other. A star marks what is adsorbed. Energies are electronic, with no zero-point energy unless they say so. PET-MAD ran with D3 dispersion. The slab is Al48Ru36, with its lowest 48 atoms held, in a cell of 1.07 nm² by 25 Å, with a dipole correction. Its k-mesh is 2×2 shifted for structures and 3×3 for energies, which are extrapolated from a Gaussian smearing of 0.2 eV. Each energy had a search for lower electronic states. rev-vdW-DF2's also tested for a magnet, and the other methods have spin only where it found one. Each layer is the lowest that was found with every copy whole and touching the slab, and with no atom of the slab over about 1.8 Å from its site. It has to repeat with the cell, so an order that doesn't fit is missed. Copies may not come within bonding distance, of about 1.25 single bonds, except by metal, Si or B atoms, or as bare P. Nothing here tests a layer against breaking up, or against a compound of the film.", "known_errors": ["Against 9 binding energies of H, O and small molecules on Ru, Rh and Ir, derived from measurements, the mean absolute error was 0.33 eV (29% of the mean size) in rev-vdW-DF2, 0.49 (43%) in r²SCAN+rVV10, 0.33 (29%) in optB88-vdW and 0.29 (25%) in RPBE. In rev-vdW-DF2, all of them were too strong. RPBE's error is mostly that of NH₃ and two alkanes, which it binds too weakly or not at all. In rev-vdW-DF2, 7 differences between them of over 0.2 eV (0.61 on average) were 25% off, and 100% had the right sign. So rev-vdW-DF2 missed our pass mark (0.2 eV and 25%, with differences under 50% off and 85% right in sign). Trends between faces are barely tested. No measured case had a halogen, a precursor or a large ligand, or was on Mo or a compound.", "Against the 7 densest layers seen in vacuum on Ru and Rh, the mean absolute error was 0.10 of a layer (17% of the mean size) in rev-vdW-DF2, 0.14 (23%) in r²SCAN+rVV10, 0.10 (17%) in optB88-vdW and 0.08 (14%) in RPBE. Ours end where one more molecule binds by under 30 kT, partly at assumed temperatures, and Cl's and Br's were 56% and 31% too dense in rev-vdW-DF2, though slow sticking may limit the measured ones. Against 2 measured falls of binding with coverage on Ru, the mean absolute error was 0.18 eV (41% of the mean size) in rev-vdW-DF2, 0.15 (34%) in r²SCAN+rVV10, 0.18 (40%) in optB88-vdW and 0.07 (16%) in RPBE. So rev-vdW-DF2 met our pass mark (20% in the layers, and 0.2 eV and 50% in the falls). No measured case was of a large ligand, or on Mo or a compound.", "For 42 random fragments and faces, a search twice as long from another seed differed by 0.010 eV a copy on average over 216 counts (4% of their mean change with coverage), and 0.24 at worst, where no atom of the slab had moved by over 0.8 Å. Where one had, it was 0.037 eV a copy on average over 69 counts (11% of their mean change with coverage), and 0.23 at worst.", "In 54 random cases with no spin in the narrower cells, VASP's r²SCAN+rVV10 gave the changes in a copy's mean energy with coverage within 0.011 eV of this program's on average (2.4% of their mean size), and 0.05 eV at worst."], "search": "At each count the learned potential PET-MAD began 80 to 96 relaxations, of ordered and random arrangements and of changes to the lowest. Another learned potential also ranked the lowest, with short anneals. DFT relaxed up to 7 of each count, and a lower one may exist.", "reaction": "CH3(g) → CH3*", "how_to_read": "A further copy's energy is the mean for those added since the row before. Structures have z from the clean slab's highest atom, and leave out H. Distances between copies leave out H. Only the last listed copy vibrates, with everything else still, and it needn't be a typical one.", "clean_face_in_rev-vdW-DF2": {"sides_Å": [[10.79, 0.0], [-4.15, 9.96]], "repeats_of_its_smallest_cell": 12, "work_function_eV": 3.36, "highest_atoms_Å": "Ru 2.91 7.06 -1.26; Ru 5.40 5.40 -1.26; Ru 7.89 3.74 -1.26; Ru -1.25 6.23 -1.26; Ru 1.25 4.57 -1.26; Ru 3.74 2.91 -1.26; Ru 6.23 1.25 -1.26; Ru 4.57 9.55 -1.26; Ru -0.42 2.08 -1.26; Ru 2.08 0.42 -1.26; Ru 0.42 8.72 -1.26; Ru 7.06 7.89 -1.26; Al 2.49 9.13 0.00; Al 4.98 7.47 0.00; Al 7.47 5.81 0.00; Al -1.66 8.30 0.00; Al 0.83 6.64 0.00; Al 3.32 4.98 0.00; Al 5.81 3.32 0.00; Al 8.30 1.66 0.00; Al -0.83 4.15 0.00; Al 1.66 2.49 0.00; Al 4.15 0.83 0.00; Al 0.00 0.00 0.00"}, "layers": [{"copies": 1, "per_nm²": 0.9, "each_further_copy_eV": {"rev-vdW-DF2": -2.35, "r²SCAN+rVV10": -2.12, "optB88-vdW": -2.38, "RPBE": -2.03, "range": "0.35 eV, 16% of their mean size (0.26 eV without RPBE)", "signs": "agree"}, "in_rev-vdW-DF2": {"copies_by_their_bonds": {"C to 1 Al": 1}, "bonds_to_the_slab_Å": {"C–Al": "2.01"}, "mean_bader_charge_e": -0.8, "work_function_eV": 3.73, "largest_move_of_a_slab_atom_Å": 0.33, "the_last_copy's_wavenumbers_cm-1": "38 107 114 459 611 613 1166 1391 1400 2894 2964 2965", "structure_Å": "C 4.97 7.46 2.34"}}, {"copies": 3, "per_nm²": 2.8, "each_further_copy_eV": {"rev-vdW-DF2": -2.31, "r²SCAN+rVV10": -2.09, "optB88-vdW": -2.35, "RPBE": -1.96, "range": "0.39 eV, 18% of their mean size (0.26 eV without RPBE)", "signs": "agree"}, "mean_of_all_copies_eV": {"rev-vdW-DF2": -2.33, "r²SCAN+rVV10": -2.1, "optB88-vdW": -2.36, "RPBE": -1.99}, "in_rev-vdW-DF2": {"copies_by_their_bonds": {"C to 1 Al": 3}, "bonds_to_the_slab_Å": {"C–Al": "2.00"}, "to_the_nearest_other_copy_Å": "4.19 to 4.20", "mean_bader_charge_e": -0.78, "work_function_eV": 4.3, "largest_move_of_a_slab_atom_Å": 0.32, "the_last_copy's_wavenumbers_cm-1": "45 107 113 464 607 610 1169 1390 1397 2901 2969 2970", "structure_Å": "C 3.32 4.99 2.32; C 2.51 9.10 2.32; C 7.44 5.82 2.32"}}, {"copies": 6, "per_nm²": 5.6, "each_further_copy_eV": {"rev-vdW-DF2": -2.25, "r²SCAN+rVV10": -2.04, "optB88-vdW": -2.29, "RPBE": -1.81, "range": "0.48 eV, 23% of their mean size (0.25 eV without RPBE)", "signs": "agree"}, "mean_of_all_copies_eV": {"rev-vdW-DF2": -2.29, "r²SCAN+rVV10": -2.07, "optB88-vdW": -2.33, "RPBE": -1.9}, "in_rev-vdW-DF2": {"copies_by_their_bonds": {"C to 1 Al": 6}, "bonds_to_the_slab_Å": {"C–Al": "2.00"}, "to_the_nearest_other_copy_Å": "3.46 to 4.03", "mean_bader_charge_e": -0.75, "work_function_eV": 4.9, "largest_move_of_a_slab_atom_Å": 0.31, "the_last_copy's_wavenumbers_cm-1": "111 136 155 467 596 609 1171 1381 1389 2905 2973 2981", "structure_Å": "C 4.13 0.85 2.29; C 7.49 5.79 2.29; C -3.94 9.85 2.29; C 0.62 6.75 2.29; C 3.50 4.83 2.29; C 8.13 1.81 2.29"}}, {"copies": 7, "per_nm²": 6.5, "each_further_copy_eV": {"rev-vdW-DF2": -1.96, "r²SCAN+rVV10": -1.76, "optB88-vdW": -2.0, "RPBE": -1.35, "range": "0.65 eV, 37% of their mean size (0.24 eV without RPBE)", "signs": "agree"}, "mean_of_all_copies_eV": {"rev-vdW-DF2": -2.24, "r²SCAN+rVV10": -2.03, "optB88-vdW": -2.28, "RPBE": -1.82}, "in_rev-vdW-DF2": {"copies_by_their_bonds": {"C to 1 Al": 7}, "bonds_to_the_slab_Å": {"C–Al": "2.00 to 2.01"}, "to_the_nearest_other_copy_Å": "3.35 to 3.82", "mean_bader_charge_e": -0.74, "work_function_eV": 5.05, "largest_move_of_a_slab_atom_Å": 0.34, "the_last_copy's_wavenumbers_cm-1": "123 146 155 467 597 611 1171 1380 1390 2910 2978 2985", "structure_Å": "C 8.19 1.70 2.27; C 4.36 0.66 2.28; C 4.99 7.97 2.26; C 1.29 2.32 2.27; C 3.55 4.80 2.31; C 7.68 5.66 2.28; C 0.66 6.75 2.28"}}, {"copies": 8, "per_nm²": 7.4, "each_further_copy_eV": {"rev-vdW-DF2": -1.85, "r²SCAN+rVV10": -1.65, "optB88-vdW": -1.88, "RPBE": -1.17, "range": "0.71 eV, 43% of their mean size (0.23 eV without RPBE)", "signs": "agree"}, "mean_of_all_copies_eV": {"rev-vdW-DF2": -2.19, "r²SCAN+rVV10": -1.98, "optB88-vdW": -2.23, "RPBE": -1.74}, "in_rev-vdW-DF2": {"copies_by_their_bonds": {"C to 1 Al": 8}, "bonds_to_the_slab_Å": {"C–Al": "1.99 to 2.00"}, "to_the_nearest_other_copy_Å": "3.36 to 3.72", "mean_bader_charge_e": -0.73, "work_function_eV": 5.18, "largest_move_of_a_slab_atom_Å": 0.32, "the_last_copy's_wavenumbers_cm-1": "169 176 224 462 591 609 1168 1387 1395 2916 2973 3018", "structure_Å": "C 0.41 0.13 2.27; C 0.79 7.07 2.27; C 4.17 0.86 2.26; C -0.44 3.94 2.28; C 4.64 7.75 2.28; C 3.41 4.50 2.25; C -3.39 5.71 2.29; C 7.82 1.56 2.25"}}, {"copies": 9, "per_nm²": 8.4, "each_further_copy_eV": {"rev-vdW-DF2": -1.5, "r²SCAN+rVV10": -1.33, "optB88-vdW": -1.51, "RPBE": -0.68, "range": "0.83 eV, 66% of their mean size (0.18 eV without RPBE)", "signs": "agree"}, "mean_of_all_copies_eV": {"rev-vdW-DF2": -2.12, "r²SCAN+rVV10": -1.91, "optB88-vdW": -2.15, "RPBE": -1.62}, "in_rev-vdW-DF2": {"copies_by_their_bonds": {"C to 1 Al": 9}, "bonds_to_the_slab_Å": {"C–Al": "2.00"}, "to_the_nearest_other_copy_Å": "3.18 to 3.52", "mean_bader_charge_e": -0.71, "work_function_eV": 5.28, "largest_move_of_a_slab_atom_Å": 0.31, "the_last_copy's_wavenumbers_cm-1": "180 228 263 458 584 624 1149 1397 1408 2950 3026 3033", "structure_Å": "C 3.67 0.60 2.23; C 4.85 7.27 2.29; C 2.98 4.48 2.19; C 0.72 6.85 2.29; C 6.04 3.30 2.30; C -0.85 3.62 2.23; C 0.16 0.24 2.25; C 2.79 9.69 2.20; C -2.91 6.30 2.20"}}, {"copies": 10, "per_nm²": 9.3, "each_further_copy_eV": {"rev-vdW-DF2": -0.73, "r²SCAN+rVV10": -0.59, "optB88-vdW": -0.72, "RPBE": 0.19, "range": "0.92 eV, 165% of their mean size (0.14 eV without RPBE)", "signs": "differ, but only by RPBE's"}, "mean_of_all_copies_eV": {"rev-vdW-DF2": -1.98, "r²SCAN+rVV10": -1.78, "optB88-vdW": -2.0, "RPBE": -1.44}, "in_rev-vdW-DF2": {"copies_by_their_bonds": {"C to 1 Al": 10}, "bonds_to_the_slab_Å": {"C–Al": "1.99 to 2.01"}, "to_the_nearest_other_copy_Å": "3.02 to 3.20", "mean_bader_charge_e": -0.7, "work_function_eV": 5.34, "largest_move_of_a_slab_atom_Å": 0.29, "the_last_copy's_wavenumbers_cm-1": "205 282 339 457 566 637 1168 1389 1392 2897 2997 3101", "structure_Å": "C 5.00 3.61 2.08; C 8.15 1.62 2.28; C 1.81 2.53 2.28; C 1.33 6.62 2.20; C 4.48 7.49 2.20; C 6.59 9.71 2.26; C -0.78 4.40 2.26; C 7.20 5.66 2.25; C -1.39 8.45 2.25; C 4.96 0.54 2.08"}}, {"copies": 11, "per_nm²": 10.2, "each_further_copy_eV": {"rev-vdW-DF2": -0.16, "r²SCAN+rVV10": -0.01, "optB88-vdW": -0.14, "RPBE": 0.79, "range": "0.95 eV, 345% of their mean size (0.15 eV without RPBE)", "signs": "differ, but only by RPBE's"}, "mean_of_all_copies_eV": {"rev-vdW-DF2": -1.81, "r²SCAN+rVV10": -1.62, "optB88-vdW": -1.84, "RPBE": -1.24}, "in_rev-vdW-DF2": {"copies_by_their_bonds": {"C to 1 Al": 11}, "bonds_to_the_slab_Å": {"C–Al": "1.98 to 2.00"}, "to_the_nearest_other_copy_Å": "2.89 to 3.26", "mean_bader_charge_e": -0.69, "work_function_eV": 5.41, "largest_move_of_a_slab_atom_Å": 0.29, "the_last_copy's_wavenumbers_cm-1": "293 353 425 450 601 628 1149 1414 1429 3037 3127 3156", "structure_Å": "C 3.99 1.10 2.27; C -0.63 4.70 2.15; C 3.26 5.02 2.28; C 0.61 -0.41 2.08; C 2.06 8.74 2.15; C 7.17 5.85 2.27; C 8.51 1.52 2.25; C 1.22 2.47 2.21; C -0.99 7.85 2.06; C 6.04 3.16 2.19; C 4.82 7.88 2.21"}}, {"copies": 12, "per_nm²": 11.2, "each_further_copy_eV": {"rev-vdW-DF2": 0.16, "r²SCAN+rVV10": 0.28, "optB88-vdW": 0.18, "RPBE": 1.11, "range": "0.95 eV, 220% of their mean size (0.12 eV without RPBE)", "signs": "agree"}, "mean_of_all_copies_eV": {"rev-vdW-DF2": -1.65, "r²SCAN+rVV10": -1.46, "optB88-vdW": -1.67, "RPBE": -1.04}, "in_rev-vdW-DF2": {"copies_by_their_bonds": {"C to 1 Al": 12}, "bonds_to_the_slab_Å": {"C–Al": "1.99"}, "to_the_nearest_other_copy_Å": "2.99", "mean_bader_charge_e": -0.68, "work_function_eV": 5.56, "largest_move_of_a_slab_atom_Å": 0.24, "the_last_copy's_wavenumbers_cm-1": "263 380 447 455 592 649 1135 1419 1420 3062 3145 3161", "structure_Å": "C 2.23 9.32 2.20; C 3.87 1.00 2.19; C 1.40 2.68 2.20; C -1.11 4.32 2.19; C 7.21 6.00 2.20; C 4.70 7.64 2.19; C -1.38 8.12 2.18; C -3.88 9.77 2.20; C 8.58 1.48 2.18; C 6.08 3.13 2.20; C 3.60 4.80 2.18; C 1.10 6.45 2.20"}}, {"copies": 14, "per_nm²": 13.0, "each_further_copy_eV": {"rev-vdW-DF2": 2.18, "r²SCAN+rVV10": 2.21, "optB88-vdW": 2.46, "RPBE": 3.18, "range": "1.00 eV, 40% of their mean size (0.28 eV without RPBE)", "signs": "agree"}, "mean_of_all_copies_eV": {"rev-vdW-DF2": -1.1, "r²SCAN+rVV10": -0.93, "optB88-vdW": -1.08, "RPBE": -0.44}, "in_rev-vdW-DF2": {"copies_by_their_bonds": {"C to 1 Al": 10, "C to 2 Al and 1 Ru; H to 1 Al (×2)": 2, "C to 2 Al and 1 Ru": 1, "C to 3 Al and 1 Ru": 1}, "bonds_to_the_slab_Å": {"C–Al": "2.03 to 2.50", "C–Ru": "2.16 to 2.36", "H–Al": "1.90 to 2.00"}, "to_the_nearest_other_copy_Å": "2.72 to 2.90", "mean_bader_charge_e": -0.68, "work_function_eV": 4.73, "largest_move_of_a_slab_atom_Å": 0.53, "the_last_copy_is_bonded": "C to 1 Al", "the_last_copy's_wavenumbers_cm-1": "311 387 403 469 664 786 1233 1438 1455 2957 3028 3120", "structure_Å": "C -2.01 8.15 2.33; C -0.52 5.57 1.07; C 8.66 2.51 2.31; C 5.43 3.11 2.33; C 4.24 7.92 2.16; C 6.32 9.83 2.26; C 0.85 2.94 2.16; C 2.94 4.81 2.27; C 1.24 7.45 2.28; C 6.99 0.57 1.06; C 2.21 0.87 1.02; C 4.48 0.40 2.47; C 5.45 5.76 1.00; C 7.74 5.45 2.44"}}], "denser_layers": "The search stopped once further copies bound over 3.5 eV more weakly than a lone one on PET-MAD. Beyond 12 in the cell further copies are unbound against CH3(g) in every method, so those rows are forced packings. A real layer may saturate well before that.", "lower_structures": ["In rev-vdW-DF2, with 14 in the cell, a start in which a copy broke up ended 8.70 eV a cell lower, so that layer is at best metastable."], "whether_the_methods_agree_on_further_copies": {"margin_eV": 0.05, "on_each_member's_sign": {"agree": 8, "disagree": 2}, "on_each_pair's_order": {"agree": 44, "disagree": 0, "too_close_to_tell": 1}}, "run_times": ["a search for a fragment's layers with the learned potential PET-MAD (140 atoms): 3,608 s on 16 vCPUs (AMD EPYC).", "anneals by molecular dynamics, and relaxations with a learned potential, and not DFT, 10 runs (88 to 140 atoms): 101 to 138 s each on one shared H100.", "relaxations with a learned potential, and not DFT, 10 runs (88 to 140 atoms): 1 to 8 s each on one shared H100.", "rev-vdW-DF2 relaxation of a slab in our DFT code, 42 runs (84 to 140 atoms): 28 to 625 s each on 16 vCPUs (AMD EPYC, Intel Xeon).", "rev-vdW-DF2 single point on a slab in our DFT code, with a search for lower electronic states, 12 runs (84 to 140 atoms): 19 to 369 s each on 16 vCPUs (AMD EPYC).", "r²SCAN+rVV10 single point on a slab in our DFT code, with a search for lower electronic states, 11 runs (84 to 140 atoms): 89 to 257 s each on 16 vCPUs (AMD EPYC, Intel Xeon).", "optB88-vdW single point on a slab in our DFT code, with a search for lower electronic states, 11 runs (84 to 140 atoms): 40 to 64 s each on 16 vCPUs (AMD EPYC).", "RPBE single point on a slab in our DFT code, with a search for lower electronic states, 11 runs (84 to 140 atoms): 21 to 50 s each on 16 vCPUs (AMD EPYC).", "rev-vdW-DF2 force constants of an adsorbate by finite differences in our DFT code, 10 runs (88 to 140 atoms): 313 to 442 s each on 16 vCPUs (AMD EPYC)."]}